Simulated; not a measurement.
{"formula": "CaAl2O4", "space_group": "P2_1", "property": "band gap", "method": {"name": "HSE06, without phonons or spin–orbit coupling, but for the values that name the coupling", "program": "dft"}, "notes": ["Coordinates of k are in the reciprocal axes of the conventional cell."], "caution": "The crystal's structure or ground state is in some doubt; see the notes after the results.", "structure": {"cell": {"a": 5.072, "b": 8.63, "c": 8.19, "beta": 94.89}, "sites": [["Ca", "2a", 0.2027, 0, 0.0306], ["Ca", "2a", 0.2625, 0.0062, 0.4693], ["Al", "2a", 0.1997, 0.6792, 0.3208], ["Al", "2a", 0.2105, 0.683, 0.7125], ["Al", "2a", 0.2857, 0.343, 0.8149], ["Al", "2a", 0.2817, 0.3528, 0.2034], ["O", "2a", 0.0591, 0.8145, 0.8369], ["O", "2a", 0.08, 0.4966, 0.7399], ["O", "2a", 0.0911, 0.1743, 0.8142], ["O", "2a", 0.0943, 0.7347, 0.5117], ["O", "2a", 0.3624, 0.5008, 0.3451], ["O", "2a", 0.3806, 0.4105, 0.0135], ["O", "2a", 0.4155, 0.8289, 0.2747], ["O", "2a", 0.4406, 0.1765, 0.2632]], "relaxed_in": "r²SCAN", "starting_structure": "a guess, made by putting other elements into another crystal's structure, and relaxing or resizing it with learned potentials"}, "values": {"band_gap_eV": 6.01, "gap_type": "indirect", "valence_top_at": "zone-boundary point k = (0.5, 0, 0)", "conduction_bottom_at": "Γ", "least_direct_gap_eV": 6.12, "least_direct_gap_at": "Γ", "band_gap_with_spin_orbit_eV": 6.01}, "ground_state": {"method": "r²SCAN", "program": "dft", "energy_above_hull_meV_per_atom": 15, "band_gap_eV": 4.98, "magnetic_order": "none"}, "notes_on_the_results": {"notes": ["Spin–orbit coupling doesn't change the gap in r²SCAN on this structure, and so is taken not to change HSE06's.", "The remaining notes are on the crystal's structure and ground state.", "The crystal lies 15 meV per atom above another structure of this formula, one from the Materials Project in space group P2_1/m."], "on_the_method": {"known_error": "In our tests on 19 crystals other than halides to which it gave over 6 eV, HSE06 missed the measured gap, mostly an edge of absorption, by 0.65 eV on average, and was usually too narrow."}}, "run_times": {"this_property": ["HSE06 single point with band energies (28 atoms, 16 k-points, bands at 4 k-points): 29 s on 16 vCPUs (AMD EPYC).", "r²SCAN+SOC single point with band energies (28 atoms, 36 k-points, with a search for the band edges over many further k-points): 2.3 min on 16 vCPUs (AMD EPYC).", "Together these used 45 vCPU-minutes.", "Of these, the runs added for a study of the band edges with spin–orbit coupling (methods run: r²SCAN+SOC) used 37 vCPU-minutes.", "A calculation may also rest on runs that weren't added for it."]}}